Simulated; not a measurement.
{"formula": "Ba2NdBiO6", "space_group": "C2/m", "property": "band gap under pressure", "method": {"name": "r²SCAN, from cells of slightly less and more volume with the shape and atoms relaxed, at 0 K", "program": "our DFT code", "known_error": "In our tests of r²SCAN on nine mostly stiff crystals without moments, the gap's dE/d ln V was on average 1.0 eV from the measured one and its dE/dP 7 meV per GPa, though a soft crystal's error per GPa can be many times that; none of those tests used our PAW files with 4f in the core."}, "notes": ["With 4f held in the core, the band edges are those of the other electrons, and the real crystal may have a 4f level between them.", "The slopes leave out spin–orbit coupling, which can change them.", "The remaining notes are on the crystal's structure and ground state.", "Nd is calculated as trivalent, with its 4f electrons held in the core, so their moment and levels are left out. Its PAW file is pslibrary's, regenerated with an added f projector that was set by agreement with VASP.", "The gap in r²SCAN is usually too narrow, but the 4f levels that are left out, above all Pr's and Tb's, can really lie inside a wide gap, and make the real one narrower still.", "The ground state's values with spin–orbit coupling are our DFT code's without it, plus the changes that VASP finds in r²SCAN, since our DFT code can't add it with our PAW files that hold 4f electrons in the core."], "values": {"gap_slope_with_pressure_meV_per_GPa": 47.2, "gap_slope_with_log_volume_eV": -5.65, "least_direct_gap_slope_with_log_volume_eV": -6.92, "hydrostatic_bulk_modulus_GPa": 120}, "structure": {"cell": {"a": 10.659, "b": 6.169, "c": 6.222, "beta": 125.24}, "sites": [["Ba", "4i", 0.2481, 0, 0.7413], ["Nd", "2a", 0, 0, 0], ["Bi", "2d", 0, 0.5, 0.5], ["O", "4i", 0.2638, 0, 0.1918], ["O", "8j", 0.0395, 0.2604, 0.3042]], "relaxed_in": "r²SCAN", "starting_structure": "a calculated one from the Materials Project"}, "ground_state": {"method": "r²SCAN", "program": "our DFT code", "energy_above_hull_meV_per_atom": 0, "band_gap_eV": 2.55, "band_gap_with_spin_orbit_eV": 2.56, "magnetic_order_without_4f_moments": "none"}, "notes_on_the_results": {"notes": ["With 2% less and more volume (steps of 0.02 in ln V), and the shape and atoms relaxed, the pressure changes by +2.50 and −2.29 GPa, which is a bulk modulus of 120 GPa. Each 1% of volume changes a by 0.34%, b by 0.37% and c by 0.27%, and the angles too.", "The r²SCAN gap changes by +113 meV when squeezed and by −113 meV when stretched, so dE/d ln V is −5.65 eV and dE/dP is 47.2 meV per GPa.", "The least direct gap changes by +139 meV when squeezed and by −138 meV when stretched, so its dE/d ln V is −6.92 eV and its dE/dP is 57.9 meV per GPa."]}, "run_times": {"this_property": ["Our DFT code, r²SCAN relaxation in a fixed cell, 7 runs (10 atoms, 6×6×6 k-mesh): from 10 s (1 step) to 17 s (4 steps) on 16 vCPUs (AMD EPYC), summing to 97 s.", "Our DFT code, r²SCAN single point with band energies, 3 runs (10 atoms, 60 k-points, bands at 73 k-points): 16 to 17 s each on 4 vCPUs (AMD EPYC), summing to 50 s.", "Together these used 29 vCPU-minutes."]}}